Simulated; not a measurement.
{"defect": "interstitial H", "place": "0.4 Å into the monolayer WS₂ from interface 1, monolayer WS₂ under amorphous HfO₂", "stack": "amorphous HfO₂ on monolayer WS₂", "series": ["interstitial H beside site 7 in a stack of amorphous HfO₂ on monolayer MoS₂, and in stacks of the same bonding, by the sheet's metal", "interstitial H in a stack of amorphous HfO₂ on monolayer WS₂, by its depth at interface 1, monolayer WS₂ under amorphous HfO₂"], "model": "The clean cell has 198 atoms and is 12.7 × 11.0 Å in the plane. It repeats 6 Å of monolayer WS₂ and 13 Å of amorphous HfO₂, with no vacuum. The periodic stack alternates unstrained monolayer WS₂ with amorphous HfO₂, whose outermost O atoms are 11 Å apart, across van der Waals gaps. One S atom has a weak bond of 2.9 Å to an exposed Hf. The oxide's faces have 2.9 hydroxyl groups per nm². The oxide was melted and quenched alone, between flat walls, on the learned potential NEP89, and then annealed on the learned potential PET-MAD, while a restraint kept the film from polarising along the normal. This one was chosen from 8 that r²SCAN+rVV10 relaxed, by their energies, gaps, built-in fields and odd coordinations. It was made with Mo, of which W then replaced all. r²SCAN+rVV10 aged it by keeping whichever of 294 local disturbances lowered it without ordering the glass further, and relaxed its atoms and its period. It is one model of many possible local structures.", "method": "Plane-wave PAW DFT in our DFT code, with waves that fade out about a cutoff of 510 eV and end at 561, the one k-point (¼, ¼, ¼) and 0.01 eV of Gaussian smearing. The meta-GGA r²SCAN and the screened hybrid HSE06 each relaxed all the atoms, at a fixed lattice. In this stack r²SCAN has rVV10 and HSE06 has D3(BJ), and the others have no dispersion. In the model that corrects for periodic images, the sheet has its bulk crystal's permittivities over one layer's spacing, and a further 0.6 Å of vacuum, with smoothed edges, parts it from the insulator on each side. That width was fitted to the far atoms' potentials in 58 charged states of such stacks with glasses, and in five with h-BN. The learned potential PET-MAD, which knows no charge, relaxed 76 starts near this site and proposed 24 forms. Rough neutral single points, and then the relaxed states' orbitals, suggested which charges could be stable with the Fermi level between about -1.3 and 3.7 eV on HSE06's scale below. No charge past ±4 was tried, nor past ±2 in a cell that differs from the clean one only by an O atom or an added H. r²SCAN relaxed the likeliest forms, and some that were built by rule, with the charge +1, 0 or −1. In each charge that it held, it also relaxed any new form among the lowest two that another learned potential found from those forms and 32 or more distortions. That search had two rounds, whose starts and forms are counted together, repeats included. The second had more and other distortions, and handed up to twice as many forms to r²SCAN. HSE06 relaxed the lowest of them and further starts, with the charge +1, 0 or −1. Each charge's lowest state was then solved again, in every functional, with a free spin and a search for lower electronic states. A charge counts only if it stays at the defect. Its periodic images are removed by this study's own solution of Komsa and Pasquarello's model, with a Gaussian charge and a fitted dipole between layers of calculated permittivity, lined up at the far atoms. As a check, HSE06 relaxed each state again in a cell of twice the area, without that search. A layer's band edges are calculated apart, in the same functional on a k-mesh, and lined up by the potential at its inner atoms. They are the bulk material's, and lack a thin layer's confinement, though a monolayer's are those of the lone sheet. A crystal's have r²SCAN's shift from spin–orbit coupling, which nothing else has, and a glass's lie in the tails of its bands. No energy has vibrations or temperature.", "known_errors": "Against 10 measured levels of dangling bonds at Si and SiC under SiO₂, HSE06 was 0.58 eV off on average (28% of the gap). That failed our check, as it did no better between like cases than predicting no change. On Si its +1/0 levels were on average 0.31 eV too low (28%), and its 0/−1 levels 0.13 eV too high (12%). On SiC those of a C adatom over a second-layer C, which may not be the measured centre, were 2.01 eV too high (62%). Against 46 measured levels of main-group defects in bulk crystals, placed in the middle of such stacks' channels, HSE06 gave a value for 43, and was 0.13 eV off on average (7% of the gap). That missed our marks, but beat predicting no change between like cases. Against 24 measured levels of transition metals placed likewise, HSE06 was 0.18 eV off on average (13% of the gap). That passed our check. Against 9 measured levels in insulators, which are less surely assigned, HSE06 gave a value for 7, and was 0.54 eV off on average (8% of the insulator's calculated gap), mostly too low. That missed our marks, but beat predicting no change between like cases. Against 36 measured valence offsets at insulators, HSE06 was 0.73 eV off on average (36% of their size), mostly too low. That missed our marks, but beat predicting no change between like cases. HSE06's isotropic hyperfine couplings were a median of 22% from 9 measured ones. That missed our marks, but beat predicting no change between like cases. A 4×4 k-mesh moved r²SCAN's formation energies of seven defects by up to 0.03 eV (about 1%) in a stack on Si that is 12 Å wide, and a Si vacancy's by 0.18 eV (about 5%) in one of 11 Å. The search for forms had one round unless the method says two, and it can miss a lower one, above all in a glass. After one round, a harder search put some charge over 0.1 eV lower in r²SCAN in 18 of 70 random defects, by 0.55 eV on average (19% of those formation energies) and up to 1.3. After two, a third round did so in 8 of 50 others, by 0.47 eV on average (23% of those formation energies) and up to 1.0. A state with fewer than two unpaired electrons had our DFT code's light search for lower electronic states, and its standard one lowered none of 180 such states. In 139 defects, VASP's r²SCAN levels on the same structures differed by 0.02 eV on average (0.8% of the first layer's HSE06 gap).", "notes": ["In charge +1 and −1 the atoms ended in different forms in HSE06 and r²SCAN, so part of their difference is one of structure.", "In charge −1 it lies 1.0 Å into the amorphous HfO₂ from interface 1, monolayer WS₂ under amorphous HfO₂.", "At a level outside the gap of monolayer WS₂, one of the two charges would in time give its carrier to those bands. It stays at the defect here, since this thin cell's gap is wider or its own atoms hold it."], "conventions": "Edges, levels and orbitals count from each functional's own valence edge of monolayer WS₂, where that layer comes nearest to the defect. A formation energy has the Fermi level there, and exchanges atoms with H₂ molecules. Atoms keep their numbers in the clean stack. The near atoms' places count from the defect's centre, with z across the layers. Each is at its periodic image nearest that, so a bond may cross the cell's edge. An IAO charge is an atom's charge in our DFT code's intrinsic atomic orbitals. A distortion leaves out any shift of the whole sheet against the film.", "band_edges_eV": {"HSE06": {"monolayer WS₂": {"valence": 0.0, "conduction": 2.07}, "amorphous HfO₂": {"valence": -1.26, "conduction": 4.3}}, "HISS": {"monolayer WS₂": {"valence": 0.0, "conduction": 2.15}, "amorphous HfO₂": {"valence": -1.71, "conduction": 4.64}}, "TASK": {"monolayer WS₂": {"valence": 0.0, "conduction": 1.78}, "amorphous HfO₂": {"valence": -0.72, "conduction": 4.6}}, "r²SCAN": {"monolayer WS₂": {"valence": 0.0, "conduction": 1.71}, "amorphous HfO₂": {"valence": -0.78, "conduction": 3.64}}}, "lowest held charges as the Fermi level rises through the gap of monolayer WS₂": {"HSE06": ["+1"], "HISS": ["+1"], "TASK": ["+1"], "r²SCAN": ["+1"]}, "charge_transition_levels": [{"charges": "+1/0", "eV": {"HSE06": 3.98, "HISS": 4.24, "TASK": 3.84, "r²SCAN": 3.53}, "against monolayer WS₂": {"over the conduction edge": ["HSE06", "HISS", "TASK", "r²SCAN"]}, "in_HSE06": {"both_charges_can_be_the_lowest": false, "note": "The two charges differ in their bonds, so the distortion and any relaxation energy include that rebonding, which may have a barrier.", "from the edges of monolayer WS₂, eV": {"over_valence": 3.98, "under_conduction": -1.91}, "from the edges of amorphous HfO₂, eV": {"over_valence": 5.23, "under_conduction": 0.32}, "at the fixed atoms of charge 0": {"vertical_level_eV": 0.46, "relaxation_energy_eV": 3.52}, "eV in a cell of twice the area": 4.01}}, {"charges": "+1/−1", "eV": {"HSE06": 2.26, "HISS": 2.43, "TASK": 2.18, "r²SCAN": 1.86}, "against monolayer WS₂": {"over the conduction edge": ["HSE06", "HISS", "TASK", "r²SCAN"]}, "in_HSE06": {"both_charges_can_be_the_lowest": true, "mass_weighted_distortion_angstrom_root_u": 11.3, "note": "The two charges differ in their bonds, so the distortion and any relaxation energy include that rebonding, which may have a barrier.", "from the edges of monolayer WS₂, eV": {"over_valence": 2.26, "under_conduction": -0.19}, "from the edges of amorphous HfO₂, eV": {"over_valence": 3.51, "under_conduction": 2.04}, "eV in a cell of twice the area": 2.27}}, {"charges": "0/−1", "eV": {"HSE06": 0.54, "HISS": 0.62, "TASK": 0.52, "r²SCAN": 0.19}, "against monolayer WS₂": {"in the gap": ["HSE06", "HISS", "TASK", "r²SCAN"]}, "in_HSE06": {"both_charges_can_be_the_lowest": false, "note": "The two charges differ in their bonds, so the distortion and any relaxation energy include that rebonding, which may have a barrier.", "from the edges of monolayer WS₂, eV": {"over_valence": 0.54, "under_conduction": 1.53}, "from the edges of amorphous HfO₂, eV": {"over_valence": 1.79, "under_conduction": 3.76}, "at the fixed atoms of charge 0": {"vertical_level_eV": 1.72, "relaxation_energy_eV": 1.18}, "eV in a cell of twice the area": 0.53}}], "U = E(q+1) + E(q−1) − 2E(q), in eV, by q": {"0": {"HSE06": -3.44, "HISS": -3.62, "TASK": -3.32, "r²SCAN": -3.34}}, "charge_states": [{"charge": "+1", "formation_energy_eV": {"HSE06": -2.14, "HISS": -2.26, "r²SCAN": -1.7}, "in_HSE06": {"net_spin_moment_mu_B": 0, "atoms": [{"atom": "H199", "bonds_angstrom": {"O160": 0.96}, "iao_charge": 0.38}], "new_bonds_angstrom": {"O160–H199": 0.96}, "largest_move_of_a_host_atom_angstrom": {"within 5 Å": 1.3, "beyond": 0.19}, "included_correction_for_periodic_images_eV": 0.06, "near_atoms_angstrom": {"S18": [0.95, -0.54, -1.13], "S7": [-2.22, -0.55, -1.14], "S21": [-0.62, 2.2, -1.14], "Hf53": [-0.12, 0.69, 2.95], "O124": [-1.55, -0.86, 2.55], "W17": [-0.63, -1.47, -2.68], "O183": [-1.48, 1.83, 2.07], "W32": [0.95, 1.28, -2.69], "H191": [2.38, 1.49, 1.41], "O155": [2.32, 0.9, 2.18], "S39": [-0.62, -3.3, -1.12], "S33": [2.54, 2.2, -1.14], "O137": [2.5, -2.11, 1.63], "H199": [-3.56, 0.48, 0.83], "W20": [-2.21, 1.28, -2.68], "H192": [2.35, -2.77, 0.95], "O157": [0.8, -1.23, 3.52], "O160": [-4.18, 0.09, 1.45]}}, "change of HSE06's formation energy in a cell of twice the area, eV": -0.03, "higher_forms_without_the_electronic_search": {"HSE06": [{"eV_higher": 0.05, "net_spin_moment_mu_B": 0, "new_bonds_angstrom": {"O183–H199": 0.98}}], "r²SCAN": [{"eV_higher": 0.1, "net_spin_moment_mu_B": 0, "new_bonds_angstrom": {"O124–H199": 0.97}}, {"eV_higher": 0.65, "net_spin_moment_mu_B": 0, "new_bonds_angstrom": {"Hf60–H199": 2.43, "Hf93–O130": 2.47, "O157–H199": 1.0}, "broken_bonds_angstrom": {"Hf93–O157": 2.89}}]}}, {"charge": "0", "formation_energy_eV": {"HSE06": 1.84, "HISS": 1.98, "r²SCAN": 1.83}, "in_HSE06": {"net_spin_moment_mu_B": 1, "atoms": [{"atom": "H199", "bonds_angstrom": {"S18": 1.415}, "iao_charge": 0.02}, {"atom": "W29", "bonds_angstrom": {"S47": 2.369, "S31": 2.375, "S19": 2.377, "S30": 2.396, "S46": 2.4, "S18": 2.654}, "iao_charge": 0.38, "iao_charge_in_the_clean_stack": 0.41}], "new_bonds_angstrom": {"S18–H199": 1.41}, "largest_move_of_a_host_atom_angstrom": {"within 5 Å": 0.16, "beyond": 0.08}, "hirshfeld_spins": {"W29": 0.51, "S18": 0.14, "H199": 0.11}, "hyperfine_couplings_MHz": [{"atom": "H199", "isotope": "H-1", "isotropic": 325.5, "principal_values": [324.4, 325.4, 326.7]}, {"atom": "S18", "isotope": "S-33", "isotropic": 198.0, "principal_values": [181.7, 201.5, 210.7]}, {"atom": "W29", "isotope": "W-183", "isotropic": 37.9, "principal_values": [2.6, 39.0, 72.0]}, {"atom": "S47", "isotope": "S-33", "isotropic": 1.1, "principal_values": [-2.8, 0.6, 5.5]}], "localised_orbitals": [{"eV": 0.44, "spin": "up", "filling": 1.0, "share_on_the_near_atoms": 0.35, "largest_shares": {"W29": 0.33, "S18": 0.13, "H199": 0.12}}, {"eV": 1.75, "spin": "down", "filling": 0.0, "share_on_the_near_atoms": 0.39, "largest_shares": {"W29": 0.24, "H199": 0.12, "S18": 0.11, "W32": 0.04}}], "included_correction_for_periodic_images_eV": 0.0, "near_atoms_angstrom": {"H199": [0.0, 0.0, 0.0], "S18": [0.91, -0.49, -0.97], "S7": [-2.19, -0.55, -1.08], "S21": [-0.58, 2.22, -1.1], "Hf53": [-0.11, 0.67, 2.95], "W17": [-0.59, -1.46, -2.61], "O124": [-1.52, -0.83, 2.53], "W32": [0.99, 1.28, -2.63], "H191": [2.33, 1.49, 1.42], "O183": [-1.36, 1.96, 2.08], "O155": [2.25, 0.88, 2.17], "S39": [-0.57, -3.31, -1.08], "S33": [2.6, 2.21, -1.1], "O137": [2.44, -2.13, 1.62], "W20": [-2.16, 1.28, -2.64], "H192": [2.37, -2.81, 0.95], "O157": [0.8, -1.25, 3.53], "W29": [2.62, -1.48, -2.74], "S19": [0.99, -0.55, -4.19], "S30": [4.16, -0.57, -1.13], "S46": [2.62, -3.31, -1.18], "S47": [2.6, -3.31, -4.24], "S31": [4.21, -0.54, -4.23]}}, "change of HSE06's formation energy in a cell of twice the area, eV": 0.0}, {"charge": "−1", "formation_energy_eV": {"HSE06": 2.37, "HISS": 2.6, "r²SCAN": 2.02}, "in_HSE06": {"net_spin_moment_mu_B": 0, "atoms": [{"atom": "H199", "bonds_angstrom": {"Hf53": 1.916}, "iao_charge": -0.38}, {"atom": "Hf53", "bonds_angstrom": {"H199": 1.916, "O183": 1.956, "O124": 2.012, "O110": 2.041, "O120": 2.215, "O157": 2.39}, "iao_charge": 1.47, "iao_charge_in_the_clean_stack": 1.6}, {"atom": "O155", "bonds_angstrom": {"H191": 0.995, "Hf59": 2.132, "Hf70": 2.138}, "bond_angles_degrees": [112.8, 114.6, 129.7], "iao_charge": -0.79, "iao_charge_in_the_clean_stack": -0.85}], "new_bonds_angstrom": {"Hf52–O143": 2.44, "Hf53–H199": 1.92, "Hf58–O159": 2.48}, "broken_bonds_angstrom": {"Hf53–O155": 3.35}, "largest_move_of_a_host_atom_angstrom": {"within 5 Å": 1.61, "beyond": 0.31}, "included_correction_for_periodic_images_eV": 0.06, "near_atoms_angstrom": {"H199": [0.7, 0.35, 1.39], "S18": [1.2, -0.5, -1.15], "S7": [-1.99, -0.5, -1.11], "S21": [-0.38, 2.25, -1.12], "H192": [1.63, -1.45, 1.51], "H191": [1.89, 0.7, 1.94], "Hf53": [-0.5, 0.65, 2.86], "W17": [-0.4, -1.41, -2.67], "O183": [-1.53, 2.02, 1.92], "O124": [-1.71, -0.93, 2.57], "W32": [1.18, 1.34, -2.69], "S39": [-0.38, -3.23, -1.11], "O137": [2.46, -1.93, 1.61], "W20": [-1.98, 1.34, -2.65], "O155": [2.8, 0.87, 2.31], "S33": [2.77, 2.26, -1.14], "O157": [0.7, -1.3, 3.53], "O120": [0.74, 2.26, 3.74], "Hf70": [4.17, -0.72, 1.92], "O110": [-0.85, 0.57, 4.86], "Hf59": [2.87, 2.38, 3.81]}}, "change of HSE06's formation energy in a cell of twice the area, eV": 0.0, "higher_forms_without_the_electronic_search": {"HSE06": [{"eV_higher": 0.06, "net_spin_moment_mu_B": 0, "new_bonds_angstrom": {"Hf53–H199": 2.2, "H191–H199": 0.76}, "broken_bonds_angstrom": {"O155–H191": 2.58}}], "r²SCAN": [{"eV_higher": 0.05, "net_spin_moment_mu_B": 0, "new_bonds_angstrom": {"Hf53–H199": 1.92, "Hf58–O159": 2.45}, "broken_bonds_angstrom": {"Hf53–O155": 3.34}}]}}], "agreement_of_the_functionals": {"formation_energies_of_one_sign": "3 of 3"}, "run_times": ["r²SCAN relaxation in our DFT code, 25 runs (198 to 199 atoms): 143 to 1,616 s each on 16 vCPUs (AMD EPYC, AMD EPYC 9755, Intel Xeon, Intel Xeon 6975P-C).", "search of the defect's forms with the learned potential PET-MAD, 2 runs (199 atoms): 215 to 243 s each on 16 vCPUs (Intel Xeon).", "r²SCAN single point with a search for lower states in our DFT code, 5 runs (198 to 199 atoms): 217 to 722 s each on 16 vCPUs (AMD EPYC, Intel Xeon).", "r²SCAN rough single points on the proposed forms in our DFT code, 3 runs (199 atoms): 101 to 135 s each on 16 vCPUs (AMD EPYC).", "relaxations with a learned potential, and not DFT, 6 runs (199 atoms): 10 to 18 s each on one shared H100.", "HSE06 relaxation in our DFT code, 5 runs (198 to 199 atoms): 810 to 1,467 s each on 16 vCPUs (AMD EPYC, AMD EPYC 9755, Intel Xeon).", "HSE06 single point with a search for lower states in our DFT code (198 atoms): 57 s on one H200.", "HSE06 relaxation in our DFT code (199 atoms): 1,988 s on 32 vCPUs (AMD EPYC).", "HSE06 single point with a search for lower states in our DFT code, 5 runs (199 atoms): 1,316 to 3,142 s each on 32 vCPUs (AMD EPYC, Intel Xeon).", "HISS single point with a search for lower states in our DFT code, 3 runs (199 atoms): 1,455 to 2,834 s each on 32 vCPUs (AMD EPYC, Intel Xeon).", "HISS single point with a search for lower states in our DFT code (198 atoms): 91 s on one H100.", "TASK single point with a search for lower states in our DFT code, 4 runs (198 to 199 atoms): 382 to 659 s each on 16 vCPUs (AMD EPYC, Intel Xeon).", "HSE06 relaxation in our DFT code (396 atoms): 54 s on one H200.", "HSE06 relaxation in our DFT code, 3 runs (397 atoms): 61 to 171 s each on one H100."]}